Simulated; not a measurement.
{"material": "amorphous SiO₂/largely crystalline HfO₂ with an oxide layer of 50% Cs and 50% Nb", "family": "dipole layers between amorphous silica and largely crystalline hafnia", "design": {"dopant": "Cs", "codopant": "Nb", "share": 50}, "added_cations_1e14_per_cm2": {"Cs": 3.63, "Nb": 3.63}, "method": "Learned potentials made this structure. NEP89 quenched the two films, and PET-MAD relaxed them, and then, with every mass set to 25 u, melted the middle of the stack at 5000 K, held it at 3200 K for 4.5 ps, cooled it to 1400 K in 9 ps and then to 100 K, and relaxed it. r²SCAN at 500 eV (PAW, Γ point, dipole correction) then relaxed it for up to 12 steps, towards 0.12 eV/Å. Atoms tagged 0 stayed where the potentials put them, and those tagged 2 moved as one body. The undoped stacks' and crystalline oxides' values were calculated beforehand in the DFT code, with the same PAW files. A threshold shift is the vacuum step of a blank, which is the same stack with a layer of HfO₂, less this stack's.", "check_against_measurements": "This method missed its check: for six elements, differences between mean shifts were 0.32 V off, where 0.25 was allowed and predicting no change gives 0.44. That supports a large change's direction, and not its size. The other quantities are unchecked. No measured shift was compared for Cs. No measured shift was compared for Nb.", "limits": "There is no silicon channel, gate metal or fixed charge, and the layer was put at the interface by hand. The potentials have no explicit long-range electrostatics. PET-MAD's energies favour large dipoles more than r²SCAN's do, so it probably exaggerates differences between layers. The slab's free faces can set its gap. The melt's height is fixed by an assumed volume for each oxide, which the added thickness mostly repeats.", "note": "This is one small glass. Its step scatters from glass to glass by 0.6 to 1.2 V, depending on the layer, so only the mean of many is a prediction. A state's shares are as the DFT code divides it among the atoms, and another division would give other shares.", "zero_of_the_shifts": "The blank only adds HfO₂ to HfO₂, which should shift nothing, yet its vacuum step lies 0.26 ± 0.05 V from that of the stack with no layer, for an unknown cause. So the zero of these shifts is unsure by about that much, and those from the blank were mostly more negative than the measured ones.", "threshold_shift_of_all_cells_V": {"mean": -1.12, "standard_error": 0.103, "cells": 126, "mean_from_the_stack_with_no_layer": -0.86}, "r2SCAN": {"vacuum_step_hafnia_less_silica_eV": -0.824, "slab_gap_eV": 3.938, "highest_filled_state_shares": {"O": 0.95, "Si": 0.0, "Hf": 0.05, "Cs": 0.0, "Nb": 0.0}, "lowest_empty_state_shares": {"O": 0.34, "Si": 0.01, "Hf": 0.02, "Cs": 0.01, "Nb": 0.62}, "threshold_shift_V": -0.866, "largest_force_left_eV_per_angstrom": 0.116, "dopants": {"Cs": {"effective_coordination_number": 6.1, "oxygen_bond_angstrom": 3.128, "share_of_its_oxygens_on_Si": 0.5, "share_of_its_oxygens_on_Hf": 0.31}, "Nb": {"effective_coordination_number": 3.82, "oxygen_bond_angstrom": 1.857, "share_of_its_oxygens_on_Si": 0.2, "share_of_its_oxygens_on_Hf": 0.4}}, "Si_O_Si_bridges": 47, "oxygens_on_one_Si": 3, "O_O_bonds": 0}, "structure_from_the_learned_potentials": {"cell_angstrom": [10.5, 10.5, 30.0], "elements": "O O O O O O O O O Si O O Si Si O Si Si Si O O O O O O O Si O O O O O Si O O O O O O O O O O Si Si Si O Si O O O Si O O O Si Si O O Si Si Si O Si O Si Si O O Si O Si Si O Hf O O O O O O O Hf Hf O O O Hf Hf O Hf O O O Hf Hf O Hf O O O Hf O O O O O O Hf O O O O Hf O O Hf O Hf Hf O O O O Hf O Hf O O O O O Hf O Hf Hf O Hf Hf O Hf O Hf O O Cs O O O Cs Cs O O Nb Cs O O Nb Nb O O O Nb O O", "tags": "10010001001010111010110111011000110111100011001000000010111011111011000022212112122111212112221111111212121121222111112212211211122222122122212211111111111111111111", "positions_angstrom": [[2.362, 2.301, 10.337], [7.977, 2.748, 6.823], [0.426, 9.484, 7.405], [3.007, 6.693, 11.794], [2.584, 2.646, 5.695], [4.185, 0.449, 6.156], [9.515, 9.741, 5.218], [1.612, 5.749, 9.812], [2.039, 4.202, 7.722], [7.746, 1.691, 8.018], [0.114, 10.297, 12.606], [6.371, 1.012, 7.562], [2.141, 0.896, 9.487], [0.568, 9.525, 5.779], [6.052, 4.459, 12.706], [5.282, 4.962, 9.553], [1.687, 5.75, 11.411], [9.56, 9.828, 8.193], [6.161, 10.469, 10.291], [1.297, 8.131, 5.281], [8.656, 6.205, 10.047], [3.531, 0.076, 9.775], [8.597, 4.931, 5.581], [9.429, 8.375, 11.789], [7.514, 2.142, 9.556], [2.507, 2.768, 11.878], [0.085, 3.268, 6.193], [8.061, 6.29, 12.524], [5.535, 6.135, 10.627], [8.351, 9.051, 7.437], [9.152, 0.88, 8.023], [5.559, 10.349, 6.814], [2.412, 2.043, 16.572], [0.198, 6.186, 11.901], [2.138, 6.81, 7.457], [0.854, 0.191, 10.188], [9.504, 9.234, 9.651], [6.5, 1.978, 11.939], [1.726, 1.812, 12.901], [9.245, 4.48, 8.165], [2.243, 1.184, 7.848], [7.773, 6.522, 7.532], [9.206, 6.814, 11.461], [4.566, 7.11, 11.47], [9.147, 3.828, 6.657], [1.614, 5.299, 5.398], [5.435, 3.202, 11.892], [8.038, 7.598, 5.196], [1.598, 0.23, 5.446], [6.657, 4.666, 8.792], [1.607, 3.85, 6.203], [4.051, 5.562, 8.715], [10.165, 6.702, 6.561], [6.602, 9.758, 5.675], [7.239, 1.096, 10.769], [1.216, 6.734, 6.122], [1.261, 0.111, 14.897], [5.424, 7.102, 12.872], [4.885, 9.717, 9.616], [2.69, 1.112, 6.278], [6.596, 5.939, 13.13], [8.091, 3.438, 16.08], [9.918, 9.921, 11.106], [4.579, 8.496, 10.669], [0.602, 0.913, 13.645], [8.066, 5.465, 8.713], [4.973, 3.62, 10.389], [8.616, 0.469, 11.285], [8.619, 6.443, 6.16], [5.19, 9.317, 8.046], [2.451, 5.576, 8.47], [8.099, 9.102, 5.826], [5.5, 3.886, 22.987], [4.031, 7.386, 24.374], [2.735, 2.139, 24.749], [1.605, 5.533, 21.106], [5.177, 9.136, 24.8], [4.525, 0.315, 19.206], [6.812, 5.934, 14.722], [8.03, 3.887, 22.797], [4.146, 5.65, 20.894], [6.617, 5.636, 23.278], [1.366, 2.139, 23.274], [9.819, 0.327, 19.215], [6.91, 5.646, 21.126], [10.43, 1.918, 17.25], [1.368, 9.138, 23.272], [0.367, 5.642, 19.501], [10.428, 2.136, 24.801], [3.051, 0.406, 20.63], [4.472, 7.485, 19.149], [2.736, 9.141, 24.747], [2.734, 5.642, 24.748], [4.03, 0.386, 24.377], [8.306, 3.879, 20.658], [4.177, 2.168, 20.845], [3.029, 3.891, 20.663], [1.644, 9.191, 20.996], [8.584, 6.174, 16.926], [6.957, 3.885, 19.169], [5.634, 9.146, 19.652], [2.781, 7.388, 22.79], [1.74, 7.249, 19.146], [5.175, 5.635, 24.8], [0.396, 4.538, 15.831], [7.985, 5.639, 24.754], [6.918, 2.13, 21.129], [5.689, 2.107, 19.435], [0.25, 3.888, 22.988], [6.899, 9.178, 21.196], [0.252, 7.388, 22.987], [10.429, 9.138, 24.8], [9.281, 7.387, 24.38], [0.762, 9.225, 17.316], [9.427, 2.156, 20.844], [5.68, 5.733, 19.474], [9.434, 5.625, 20.942], [0.378, 9.044, 19.349], [4.029, 3.885, 24.378], [8.031, 0.388, 22.795], [9.406, 9.092, 20.903], [7.987, 2.139, 24.755], [8.032, 7.386, 22.796], [0.349, 2.132, 19.341], [1.634, 2.143, 21.041], [6.618, 2.138, 23.28], [4.158, 9.14, 21.043], [6.993, 0.363, 19.157], [6.943, 7.497, 19.236], [2.78, 0.388, 22.791], [5.502, 0.388, 22.988], [9.283, 0.386, 24.378], [0.252, 0.388, 22.984], [1.366, 5.639, 23.274], [3.055, 7.394, 20.659], [5.177, 2.136, 24.804], [6.618, 9.137, 23.277], [8.355, 0.375, 20.678], [5.504, 7.386, 22.986], [9.28, 3.887, 24.381], [7.986, 9.14, 24.752], [8.325, 7.384, 20.682], [2.778, 3.888, 22.793], [10.428, 5.638, 24.802], [10.107, 7.672, 14.891], [1.888, 3.83, 18.908], [10.012, 1.951, 14.279], [5.185, 2.273, 17.383], [3.977, 10.215, 13.41], [3.204, 7.072, 16.448], [4.418, 3.972, 19.097], [3.485, 9.907, 16.477], [9.966, 3.055, 15.877], [7.247, 0.496, 16.296], [3.766, 4.413, 16.011], [2.011, 4.297, 12.017], [1.919, 0.148, 16.788], [3.594, 3.286, 17.319], [9.798, 3.933, 19.094], [4.033, 2.65, 12.492], [5.805, 5.663, 17.426], [7.261, 5.186, 16.418], [1.866, 0.534, 18.904], [9.758, 7.331, 19.138]]}, "structure_after_r2SCAN": {"cell_angstrom": [10.5, 10.5, 30.0], "elements": "O O O O O O O O O Si O O Si Si O Si Si Si O O O O O O O Si O O O O O Si O O O O O O O O O O Si Si Si O Si O O O Si O O O Si Si O O Si Si Si O Si O Si Si O O Si O Si Si O Hf O O O O O O O Hf Hf O O O Hf Hf O Hf O O O Hf Hf O Hf O O O Hf O O O O O O Hf O O O O Hf O O Hf O Hf Hf O O O O Hf O Hf O O O O O Hf O Hf Hf O Hf Hf O Hf O Hf O O Cs O O O Cs Cs O O Nb Cs O O Nb Nb O O O Nb O O", "tags": "10010001001010111010110111011000110111100011001000000010111011111011000022212112122111212112221111111212121121222111112212211211122222122122212211111111111111111111", "positions_angstrom": [[2.368, 2.301, 10.333], [7.977, 2.748, 6.823], [0.426, 9.484, 7.405], [3.016, 6.66, 11.788], [2.584, 2.646, 5.695], [4.185, 0.449, 6.156], [9.515, 9.741, 5.218], [1.616, 5.725, 9.813], [2.039, 4.202, 7.722], [7.746, 1.691, 8.018], [0.152, 10.246, 12.57], [6.371, 1.012, 7.562], [2.15, 0.894, 9.489], [0.568, 9.525, 5.779], [6.078, 4.439, 12.678], [5.283, 4.966, 9.551], [1.685, 5.729, 11.414], [9.56, 9.828, 8.193], [6.184, 10.447, 10.277], [1.297, 8.131, 5.281], [8.66, 6.195, 10.042], [3.552, 0.088, 9.769], [8.597, 4.931, 5.581], [9.399, 8.365, 11.775], [7.519, 2.138, 9.555], [2.512, 2.753, 11.878], [0.085, 3.268, 6.193], [8.059, 6.272, 12.514], [5.534, 6.137, 10.622], [8.351, 9.051, 7.437], [9.152, 0.88, 8.023], [5.559, 10.349, 6.814], [2.564, 1.863, 16.525], [0.199, 6.184, 11.888], [2.138, 6.81, 7.457], [0.857, 0.184, 10.156], [9.514, 9.224, 9.641], [6.491, 1.956, 11.927], [1.784, 1.748, 12.886], [9.245, 4.48, 8.165], [2.243, 1.184, 7.848], [7.773, 6.522, 7.532], [9.202, 6.806, 11.46], [4.571, 7.103, 11.479], [9.147, 3.828, 6.657], [1.614, 5.299, 5.398], [5.442, 3.196, 11.874], [8.038, 7.598, 5.196], [1.598, 0.23, 5.446], [6.657, 4.666, 8.792], [1.607, 3.85, 6.203], [4.051, 5.562, 8.715], [10.165, 6.702, 6.561], [6.602, 9.758, 5.675], [7.248, 1.082, 10.764], [1.216, 6.734, 6.122], [1.356, 0.001, 14.84], [5.432, 7.075, 12.882], [4.89, 9.711, 9.624], [2.69, 1.112, 6.278], [6.606, 5.911, 13.136], [8.182, 3.326, 16.034], [9.918, 9.901, 11.102], [4.581, 8.496, 10.684], [0.676, 0.824, 13.623], [8.066, 5.465, 8.713], [4.982, 3.615, 10.373], [8.616, 0.456, 11.294], [8.619, 6.443, 6.16], [5.19, 9.317, 8.046], [2.451, 5.576, 8.47], [8.099, 9.102, 5.826], [5.603, 3.764, 22.918], [4.134, 7.265, 24.305], [2.838, 2.018, 24.68], [1.705, 5.403, 21.028], [5.28, 9.014, 24.731], [4.604, 0.194, 19.142], [6.831, 5.86, 14.722], [8.133, 3.766, 22.728], [4.238, 5.531, 20.831], [6.72, 5.514, 23.208], [1.469, 2.017, 23.205], [9.896, 0.215, 19.141], [7.012, 5.508, 21.057], [10.56, 1.826, 17.176], [1.471, 9.016, 23.203], [0.436, 5.538, 19.452], [10.532, 2.014, 24.732], [3.142, 0.285, 20.568], [4.54, 7.367, 19.085], [2.839, 9.019, 24.678], [2.837, 5.52, 24.679], [4.134, 0.264, 24.308], [8.402, 3.763, 20.583], [4.277, 2.044, 20.779], [3.128, 3.762, 20.592], [1.742, 9.072, 20.928], [8.589, 6.05, 16.904], [7.075, 3.775, 19.068], [5.712, 9.022, 19.592], [2.884, 7.266, 22.72], [1.809, 7.137, 19.089], [5.278, 5.514, 24.73], [0.48, 4.46, 15.757], [8.088, 5.517, 24.684], [7.021, 2.022, 21.046], [5.786, 1.976, 19.363], [0.353, 3.767, 22.918], [7.002, 9.06, 21.12], [0.354, 7.267, 22.918], [10.532, 9.016, 24.731], [9.384, 7.266, 24.31], [0.781, 9.115, 17.248], [9.528, 2.042, 20.778], [5.758, 5.61, 19.424], [9.532, 5.512, 20.892], [0.45, 8.925, 19.297], [4.132, 3.764, 24.308], [8.134, 0.266, 22.726], [9.507, 8.976, 20.836], [8.09, 2.018, 24.685], [8.135, 7.265, 22.726], [0.448, 2.014, 19.282], [1.732, 2.015, 20.972], [6.721, 2.016, 23.21], [4.258, 9.019, 20.986], [7.083, 0.24, 19.092], [7.016, 7.358, 19.191], [2.883, 0.266, 22.722], [5.606, 0.266, 22.918], [9.386, 0.265, 24.309], [0.355, 0.266, 22.914], [1.469, 5.518, 23.204], [3.142, 7.277, 20.59], [5.28, 2.015, 24.735], [6.722, 9.016, 23.208], [8.448, 0.261, 20.611], [5.608, 7.265, 22.917], [9.384, 3.765, 24.312], [8.089, 9.018, 24.683], [8.41, 7.267, 20.621], [2.881, 3.766, 22.724], [10.531, 5.516, 24.733], [10.146, 7.533, 14.896], [2.016, 3.655, 18.818], [10.069, 1.846, 14.25], [5.337, 2.148, 17.305], [4.24, 10.367, 13.576], [3.204, 6.873, 16.402], [4.526, 3.838, 19.042], [3.528, 9.706, 16.425], [10.053, 2.977, 15.829], [7.575, 0.346, 16.276], [3.9, 4.224, 15.91], [1.979, 4.272, 12.03], [1.992, 0.003, 16.75], [3.721, 3.141, 17.25], [9.903, 3.82, 19.037], [4.04, 2.674, 12.487], [5.826, 5.554, 17.383], [7.284, 5.043, 16.4], [1.945, 0.392, 18.842], [9.823, 7.214, 19.07]]}, "run_times": ["melt and quench of 2 cells with the learned potential PET-MAD, 64 runs (164 atoms): 2,175 to 7,073 s each on 4 vCPUs (AMD EPYC, Intel Xeon).", "r²SCAN relaxation, 127 runs (164 atoms): 113 to 1,420 s each on 16 vCPUs (AMD EPYC, Intel Xeon).", "HSE06 single point, 4 runs (164 atoms): 481 to 994 s each on 16 vCPUs (AMD EPYC, Intel Xeon)."]}